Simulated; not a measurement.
{"formula": "SrNb2O6", "space_group": "P2_1/c", "property": "point defect", "of": {"defect": "Nb on Sr's site"}, "method": {"name": "r²SCAN supercell at one k-point, searched from several starting structures in PBEsol, relaxed in VASP, given its energies by single points in our DFT code, corrected for its size, and set against HSE06's band edges", "program": "VASP 6.6.1 for the supercells' structures, with our DFT code for their energies, our DFT code for the band edges and the permittivity, and pydefect 0.10.1 for the correction", "known_error": "This sort of defect wasn't checked systematically, but donors' levels deeper than 0.1 eV were 0.4 eV from measured ones on average, and anion vacancies' 0.6 eV; formation energies were 0.5 eV off for Schottky and Frenkel pairs, nearly all in halides, and a like calculation of neutral oxygen vacancies was 0.8 eV off. All those tests but the oxygen vacancies' had VASP's energies for the supercells, and not our DFT code's. The cells weren't relaxed again in our DFT code, which would usually change the energies only slightly. A capture's relaxation and emission peak are more sensitive to that."}, "notes": ["Charges from +3 to +1 were calculated, in a supercell of 72 atoms whose images lie 9.5 Å apart. There, at one mean-value k-point, away from Γ, VASP relaxed ten defect structures with PBEsol, and then, with r²SCAN, the best at each charge that the defect held. A relaxation stops, often at its first step in the second functional, once it is predicted to gain under 4 meV more in the first or 8 meV in the second, and that gain is counted. One that runs out of steps may have up to 50 meV left. The size correction (after Kumagai and Oba) uses a static permittivity of 16 to 51 by axis.", "Where Nb has a partly filled d or f shell, its levels are less sure, since r²SCAN misplaces such a shell.", "Places off the site weren't searched at a charge of +3, and so small an ion may lie lower at one. Only the nearest neighbours are listed, so longer bonds may be left out. In such a compound of Nb, HSE06's gap may be too wide as well as too narrow, and the levels' depths err with it. The edges' error also passes into the formation energies of charged states, and of those with a shallow or localised carrier.", "The remaining notes are on the crystal's structure and ground state.", "In a wide-gap oxide of Ti, V, Nb, Ta, Mo or W, the gap in r²SCAN is typically 0 to 15% below the measured edge of absorption, by our tests."], "caution": "Some of these results are doubtful; see the notes after them.", "structure": {"cell": {"a": 7.717, "b": 5.601, "c": 11.046, "beta": 90.32}, "sites": [["Sr", "4e", 0.2499, 0.0352, 0.0391], ["Nb", "4e", 0.0122, 0.5258, 0.144], ["Nb", "4e", 0.4765, 0.0336, 0.3573], ["O", "4e", 0.0336, 0.7187, 0.9743], ["O", "4e", 0.0483, 0.6373, 0.712], ["O", "4e", 0.2486, 0.1408, 0.3711], ["O", "4e", 0.2508, 0.0328, 0.6462], ["O", "4e", 0.4491, 0.6421, 0.7129], ["O", "4e", 0.4668, 0.7195, 0.9743]], "relaxed_in": "r²SCAN", "starting_structure": "a measured one from the Crystallography Open Database"}, "values": {"host_band_gap_eV": 4.53, "stable_charges": [3, 2, 1, 0], "further_charges_may_be_stable": true, "transition_levels": [{"charges": "+3/+2", "above_valence_band_eV": 3.43, "below_conduction_band_eV": 1.1}, {"charges": "+2/+1", "above_valence_band_eV": 3.97, "below_conduction_band_eV": 0.56}, {"charges": "+1/0", "above_valence_band_eV": null, "below_conduction_band_eV": null}], "formation_energy_with_fermi_level_at_valence_band_top_eV": {"+3": -8.86, "+2": -5.43, "+1": -1.45, "0": null}, "formation_energy_with_fermi_level_in_mid_gap_eV": -2.06, "growth_for_these_energies": {"favours_the_defect": "most", "chemical_potentials_from_elements_at_0_K_eV": {"Nb": -1.0, "Sr": -4.05}, "in_equilibrium_with": ["solid NbO₂ from the Materials Project"]}, "opposite_growth": {"chemical_potentials_from_elements_at_0_K_eV": {"Nb": -7.82, "Sr": -5.94}, "in_equilibrium_with": ["O₂ gas at 1000 K and 1 bar", "solid Sr₂Nb₂O₇ from the Materials Project"], "adds_to_formation_energy_eV": 4.93}, "unpaired_electrons": {"+3": 0, "+2": 1, "+1": 0}, "capture_of_a_carrier": {"charge_before": 2, "captures": "hole", "zero_phonon_line_eV": 3.43, "relaxation_energy_eV": 0.96, "mean_phonon_energy_meV": 67, "huang_rhys_factor": 14.4, "classical_barrier_to_nonradiative_capture_eV": 1.59, "emission_peak_if_radiative_eV": 2.47, "emission_width_at_300_K_eV": 0.64}}, "ground_state": {"method": "r²SCAN", "program": "our DFT code", "energy_above_hull_meV_per_atom": 0, "magnetic_order": "none"}, "notes_on_the_results": {"notes": ["Aligned by the mean electrostatic potential, HSE06's valence-band top lies 0.72 eV below r²SCAN's, and its conduction-band bottom 0.30 eV above r²SCAN's, whose gap is 3.51 eV with the supercell's settings. Unless it is said below, a deep level stays put while those edges move, so its depth changes by that edge's shift.", "The formation energies and levels are from single points in our DFT code with r²SCAN, at the same k-point, on the structures that VASP relaxed: the perfect cell's and the defect's at charges of +3, +2 and +1. The elements' energies are our DFT code's too, as the chemical potentials are. The structures, the spins, the orbitals that decide which states count, the band masses and the relaxation that follows a capture are VASP's. So are r²SCAN's own gap and band edges above, and the energy by which the perfect crystal traps a carrier, which therefore compares only roughly with the energies here.", "The level (+1/0) isn't settled: at a charge of 0, its electron might trap itself in so polar a crystal, and no distortion that would trap it was calculated. It isn't known whether the defect can turn negative.", "At a charge of +3, it has 6 O at 1.87 to 2.46 Å, where Sr had 8 O at 2.54 to 2.69 Å (of which 2 O are now 2.88 Å away), and lies 0.5 Å off the site. At a charge of +2, with one unpaired electron and 87% of the atoms' spin on one Nb, it has 6 O at 1.97 to 2.34 Å, where Sr had 8 O at 2.54 to 2.69 Å (of which 2 O are now 3.01 Å away), and lies 0.6 Å off the site. At a charge of +1, it has 6 O at 2.00 to 2.43 Å, where Sr had 8 O at 2.54 to 2.69 Å (of which 2 O are now 3.13 to 3.26 Å away), and lies 0.8 Å off the site.", "At a charge of +2 the defect can capture a hole from the valence-band top, which frees 3.43 eV. The atoms then move, by 2.4 amu^½ Å in mass-weighted distance, and give 0.96 eV to phonons, so the emission peaks at 2.47 eV. Of that relaxation, 0.32 eV is the correction for the cell's size, mostly for the ions' polarisation beyond it. The motion and its forces are only those within the cell. By the forces that set off that motion, the phonons' mean energy is 67 meV, and so the Huang–Rhys factor is 14. That makes the band 0.60 eV wide at half its height in the cold, and 0.64 eV at 300 K. The two states' parabolas cross 1.6 eV up, which is the classical barrier to capture without light. Any error in HSE06's gap passes into these energies. Stiff modes rule the phonons' mean energy, so the Huang–Rhys factor is a lower bound. The hole is taken from its band's edge, though by this method it first traps itself in this crystal, by 0.84 eV, which would lower the zero-phonon line by as much. In our tests in GaN, this method's emission peaks were 0.15 to 0.9 eV too low.", "These further numbers aren't settled. With a calculated band mass of 2.2 free-electron masses, a hydrogen-like model would bind the electron at a charge of 0 by roughly 0.035 eV.", "These numbers aren't settled, and are only for information. With the Fermi level at the valence-band top, the formation energy came out at 3.04 eV or less at a charge of 0. A bound isn't a run's energy, but that of the next charge with a weakly bound carrier added.", "O₂ is taken as no richer than at 1000 K and 1 bar, and all else is at 0 K. With the Fermi level less than 2.95 eV above the valence-band top its energy is below zero, so it would form until it had pushed the Fermi level back."]}, "run_times": {"this_property": ["Our DFT code, r²SCAN single point, 6 runs: from 19 s (72 atoms, 1 k-point) to 4.0 min (72 atoms, 1 k-point, spin-polarised, charged cell) on 4 vCPUs (Intel Xeon), summing to 8.1 min.", "Our DFT code, HSE06 single point (36 atoms, 18 k-points): 1.7 min on 16 vCPUs (AMD EPYC 9R45).", "Our DFT code, r²SCAN single point with band energies (36 atoms, 48 k-points, bands at 4 k-points): 35 s on 4 vCPUs (Intel Xeon 6975P-C).", "Our DFT code, r²SCAN DFPT Γ-point phonons, permittivity and Born charges with their ground state (36 atoms, 24 k-points, further k-points of its own for the field's response): 7 s on one H100 GPU.", "pydefect, finite-size charge corrections, 15 runs: 2 to 3 s each on 4 vCPUs (AMD EPYC), summing to 33 s.", "Its runs, timed or not, include those on the perfect crystal, and any on an element, but not those behind its hull of competing phases."]}}